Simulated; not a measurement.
{"formula": "MgCdSi2P4", "space_group": "I-4", "property": "point defect", "of": {"defect": "Co on Mg's site"}, "method": {"name": "r²SCAN supercell at one k-point, searched from several starting structures in PBEsol, corrected for its size, and set against HSE06's band edges", "program": "VASP 6.6.1, with our DFT code for the band edges and the permittivity, and pydefect 0.10.1 for the correction", "known_error": "Twenty-nine levels of Ti to Cu, nearly all in tetrahedral semiconductors, were 0.2 eV from measured ones on average, but both in gaps of over 3.5 eV were 0.8 too high; formation energies were 0.5 eV off for Schottky and Frenkel pairs, nearly all in halides, and a like calculation of neutral oxygen vacancies was 0.8 eV off."}, "notes": ["Charges from +3 to −3 were calculated, in a supercell of 48 atoms whose images lie 10.4 Å apart. There, at one mean-value k-point, away from Γ, VASP relaxed 33 defect structures with PBEsol, and then, with r²SCAN, the best at each charge that the defect held. A relaxation stops, often at its first step in the second functional, once it is predicted to gain under 4 meV more in the first or 8 meV in the second, and that gain is counted. One that runs out of steps may have up to 50 meV left. The size correction (after Kumagai and Oba) uses a static permittivity of 10.9 to 11.1 by axis.", "Where Co has a partly filled d or f shell, its levels are less sure, since r²SCAN misplaces such a shell.", "The remaining notes are on the crystal's structure and ground state.", "The gap in r²SCAN is typically 20 to 30% too narrow, by our tests."], "caution": "Some of these results are doubtful; see the notes after them.", "structure": {"cell": {"a": 5.702, "c": 10.355}, "sites": [["Mg", "2a", 0, 0, 0], ["Cd", "2c", 0, 0.5, 0.25], ["Si", "2b", 0, 0, 0.5], ["Si", "2d", 0, 0.5, 0.75], ["P", "8g", 0.2056, 0.253, 0.6231]], "relaxed_in": "r²SCAN", "starting_structure": "a calculated one from the Open Quantum Materials Database"}, "values": {"host_band_gap_eV": 2.11, "stable_charges": [1, 0, -1], "transition_levels": [{"charges": "+1/0", "above_valence_band_eV": 0.26, "below_conduction_band_eV": 1.85}, {"charges": "0/-1", "above_valence_band_eV": 1.59, "below_conduction_band_eV": 0.53}], "formation_energy_with_fermi_level_at_valence_band_top_eV": {"+3": 1.78, "+2": 1.47, "+1": 1.01, "0": 1.27, "-1": 2.85, "-2": 5.63}, "formation_energy_with_fermi_level_in_mid_gap_eV": 1.27, "growth_for_these_energies": {"favours_the_defect": "most", "chemical_potentials_from_elements_at_0_K_eV": {"Co": -1.08, "Mg": -1.41}, "in_equilibrium_with": ["solid CdSiP₂ from the Materials Project", "solid CoP₃ from the Materials Project", "solid CoSi₂ from the Materials Project", "solid CoSi₃P₃ from the Materials Project"]}, "unpaired_electrons": {"+1": 2, "0": 3, "-1": 2}, "capture_of_a_carrier": {"charge_before": -1, "captures": "hole", "zero_phonon_line_eV": 1.59, "relaxation_energy_eV": 0.2, "mean_phonon_energy_meV": 33, "huang_rhys_factor": 6.2, "classical_barrier_to_nonradiative_capture_eV": 2.39, "emission_peak_if_radiative_eV": 1.39, "emission_width_at_300_K_eV": 0.25}}, "ground_state": {"method": "r²SCAN", "program": "our DFT code", "energy_above_hull_meV_per_atom": 0, "magnetic_order": "none"}, "notes_on_the_results": {"notes": ["Aligned by the mean electrostatic potential, HSE06's valence-band top lies 0.30 eV below r²SCAN's, and its conduction-band bottom 0.08 eV above r²SCAN's, whose gap is 1.73 eV with the supercell's settings. Unless it is said below, a deep level stays put while those edges move, so its depth changes by that edge's shift.", "At a charge of +1, with two unpaired electrons and 94% of the atoms' spin on one Co, it has 4 P at 2.34 Å, where Mg had 4 P at 2.54 Å. At a charge of 0, with three unpaired electrons and 89% of the atoms' spin on one Co, it has 4 P at 2.37 Å, where Mg had 4 P at 2.54 Å. At a charge of −1, with two unpaired electrons and 95% of the atoms' spin on one Co, it has 4 P at 2.31 to 2.39 Å, where Mg had 4 P at 2.54 Å.", "At a charge of −1 the defect can capture a hole from the valence-band top, which frees 1.59 eV. The atoms then move, by 1.9 amu^½ Å in mass-weighted distance, and give 0.20 eV to phonons, so the emission peaks at 1.39 eV. Of that relaxation, 0.05 eV is the correction for the cell's size, mostly for the ions' polarisation beyond it. The motion and its forces are only those within the cell. By the forces that set off that motion, the phonons' mean energy is 33 meV, and so the Huang–Rhys factor is 6.2. That makes the band 0.19 eV wide at half its height in the cold, and 0.25 eV at 300 K. The two states' parabolas cross 2.4 eV up, which is the classical barrier to capture without light. Any error in HSE06's gap passes into these energies. Stiff modes rule the phonons' mean energy, so the Huang–Rhys factor is a lower bound. This isn't the light of a transition within Co's own d or f shells, which wasn't calculated. In our tests in GaN, this method's emission peaks were 0.15 to 0.9 eV too low.", "With the Fermi level at the valence-band top, the formation energy is 8.63 eV at a charge of −3. By these runs that charge is never stable, and in a larger cell the defect may not keep it.", "At a charge of +3 and +2, where it isn't stable, the last carriers may be the band's own, which only so small a cell holds near the defect. The level (+1/0) lies inside r²SCAN's own valence band, and would leave the gap if it moved with that edge to HSE06's. Only the nearest neighbours are listed, so longer bonds may be left out."]}, "run_times": {"this_property": ["Our DFT code, r²SCAN single point (8 atoms, 4×4×4 k-mesh): 4 s on 4 vCPUs (AMD EPYC 9R05).", "Our DFT code, HSE06 single point with band energies (8 atoms, 4×4×4 k-mesh, bands at 2 k-points): 31 s on 16 vCPUs (AMD EPYC).", "Our DFT code, r²SCAN single point with band energies (8 atoms, 5×5×5 k-mesh, bands at 4 k-points): 8 s on 4 vCPUs (Intel Xeon 6975P-C).", "Our DFT code, r²SCAN DFPT Γ-point phonons, permittivity and Born charges with their ground state (8 atoms, 5×5×5 k-mesh, further k-points of its own for the field's response): 2.2 min on 4 vCPUs (Intel Xeon Platinum 8488C).", "pydefect, finite-size charge corrections, 39 runs: 1 to 3 s each on 4 vCPUs, summing to 86 s.", "Its runs, timed or not, include those on the perfect crystal, and any on an element, but not those behind its hull of competing phases."]}}